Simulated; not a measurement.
{"property": "XPS core-level shifts at a defect", "host": "monoclinic ZrO₂", "formula": "ZrO2", "space_group": "P2_1/c", "defect": "Pb on a site of Zr", "symbol": "Pb_Zr(0)", "charge": 0, "series": ["Core-level shifts of the host's atoms around a guest on a site of Zr in monoclinic ZrO₂"], "method": "Every value is calculated by DFT, and not measured, in the plane-wave PAW program VASP 6.6.1. The cell has 144 sites, on a lattice from r²SCAN in our DFT code, with one mean-value k-point, a cutoff of 410 eV and the PAW files O, Pb_d and Zr_sv. The start is the lowest state of this charge in an earlier search of many sites, shapes and spins, in r²SCAN and HSE06. Its relaxation is in the meta-GGA r²SCAN, as a closed shell. That state's bonds, charges and core levels are used to choose at most three atoms, within 5.5 Å of the defect. On that structure, r²SCAN, the screened hybrid HSE06 and the GGA PBEsol give each one's binding energy as the difference of two total energies (ΔSCF), without and with a whole core hole. Its electron leaves the cell, the valence electrons relax, and the atoms and the other core electrons are held. The hole has no spin, and there is no spin–orbit coupling. Such an energy holds a constant of the PAW file, so only its shift is given, from a reference in the same supercell. Our own code aligns each cell with the perfect one by its far atoms' core levels, and takes out the potential of a charged defect's images, as Kumagai and Oba's point charges (Phys. Rev. B 89, 195205) in the crystal's calculated static permittivity. Bader charges are from critic2, with the smooth valence density summed in the whole density's basins, so they can differ from all-electron ones. The warm-ups start from neutral atoms' density, which in a charged cell draws a harmless warning from VASP's mixer (BRMIX).", "definitions": "A positive shift is to a higher binding energy. It's that between two peaks of one sample, with one Fermi level, in the limit of few defects. A defect that moves the Fermi level also moves all the peaks together, which isn't counted. A charged defect's own potential is counted, with no screening by free carriers or by a nearby defect of the other sign. The initial-state part is from the Kohn–Sham core level in the ground state, and the screening part is the rest, which is negative where the electrons screen the hole better than at the reference. The final state is the one that an SCF with a closed shell reached, and there are no satellites, widths or intensities. Few atoms lie beside a dilute defect, so a shift doesn't show that its peak could be seen. A small v is a vacancy.", "lab_check": "This method missed its lab check, whose mark was a mean miss of 25%. On 36 shifts of a host's atom with one or two known bonds changed, r²SCAN's mean miss was 0.63 eV, or 56% of the measured shifts' mean size (59% in HSE06 and 52% in PBEsol). Of the 34 that were measured at 0.3 eV or more, it gave 33 the right sign and 1 almost no shift, but it gave the smaller shift of Si–H in silicon the wrong sign. All are lines of O, C, Si, Ge or As, so no metal's line was checked, and none was measured at a lone defect in a bulk crystal. They are of the same bond at a surface, at an interface or in a film, where its strain, screening and charge differ. Our shift was too large in 13 of the 14 where our defect was charged (mostly O–H), and too small in 15 of the 22 where it was neutral. On 6 shifts between two forms of a guest, mostly in heavily doped or implanted samples, r²SCAN's mean miss was 2.55 eV (89%), with every sign right. Most of that miss is from two shifts in SiO₂ between forms of opposite charge, which it made about 2.5 times too large.", "known_error": "In our tests in r²SCAN, a cell about twice as large moved 35 shifts at 16 charged defects by a mean 0.02 eV (1.5% of their mean size) and at most 0.08, and 12 shifts at 6 neutral ones by a mean 0.04 eV (6%) and at most 0.15, at a deep defect in silicon. A cutoff of 600 eV with harder PAW files for the light elements moved 20 shifts by a mean 0.01 eV (0.7%). Like atoms' core levels in the perfect cells differ by up to 0.04 eV, and mostly by under 0.01, so a shift of under 0.1 eV means little. Searching 47 defects again, with three times the random moves, found a state that was over 0.1 eV lower at 5 of their 154 stable charges (3%), all in oxides.", "notes": ["Pb's own line isn't given, as this defect is the reference for Pb's other forms in this crystal."], "lines": [{"line": "O 1s", "atom": "O4", "which": "the O whose bonds the defect changes most, or one of several such, which is on or near a site of its own, 2.2 Å from the nearest part of the defect", "neighbours_in_r²SCAN": "1 Pb at 2.17 Å and 3 Zr at 2.18 to 2.27 Å", "Bader_charge_in_r²SCAN_e": -1.27, "against": "the line of O on the same kind of site in the perfect crystal", "shift_eV": {"r²SCAN": 0.04, "HSE06": 0.06, "PBEsol": 0.03}, "shift_from_the_mean_line_of_all_its_sites_eV": {"r²SCAN": 0.26, "HSE06": 0.31, "PBEsol": 0.25}, "agreement_between_methods": "The three methods agree that it's within 0.1 eV of zero. They span 0.03 eV.", "parts_in_r²SCAN_eV": {"initial_state": 0.31, "screening": -0.27}, "alignment_and_images_included_in_r²SCAN_eV": 0.02, "reference_sites_in_r²SCAN": [{"is_this_atom's": true, "share": 0.5, "neighbours": "4 Zr at 2.15 to 2.27 Å", "Bader_charge_e": -1.36, "shift_from_the_mean_eV": 0.22}, {"share": 0.5, "neighbours": "3 Zr at 2.05 to 2.16 Å", "Bader_charge_e": -1.3, "shift_from_the_mean_eV": -0.22}]}, {"line": "Zr 3d", "atom": "Zr12", "which": "of the Zr at and around the defect, the one with the largest initial-state shift, which is on or near a site of its own, 3.5 Å from the nearest part of the defect", "neighbours_in_r²SCAN": "7 O at 2.05 to 2.28 Å", "Bader_charge_in_r²SCAN_e": 2.66, "against": "the line of Zr in the perfect crystal", "shift_eV": {"r²SCAN": -0.08, "HSE06": -0.08, "PBEsol": -0.08}, "agreement_between_methods": "The three methods agree that it's within 0.1 eV of zero. They span 0.00 eV.", "parts_in_r²SCAN_eV": {"initial_state": -0.08, "screening": 0.0}, "alignment_and_images_included_in_r²SCAN_eV": 0.02, "reference_sites_in_r²SCAN": [{"neighbours": "7 O at 2.05 to 2.27 Å", "Bader_charge_e": 2.66}]}], "structure_in_r²SCAN": {"shape": "One Pb lies on a 7-fold site of Zr, with 7 O at 2.12 to 2.38 Å.", "largest_force_eV_per_Å": 0.03, "triplet_above_the_closed_shell_at_this_structure_and_k_point_eV": 3.09, "nearest_and_most_shifted_atoms": {"columns": "atom, x, y and z (Å from the defect's middle), Bader charge (e), and initial-state shift (eV; O 1s and Zr 3d) from its own site in the perfect crystal, or for one of the defect's own atoms from its reference", "rows": ["Pb1 0.000 0.000 0.000 +2.19 –", "O2 1.787 1.088 0.311 -1.23 +0.25", "O3 1.175 -1.593 -0.769 -1.23 +0.16", "O4 -0.716 1.462 -1.443 -1.27 +0.31", "O5 0.777 -0.725 1.951 -1.25 +0.05", "O6 -1.620 -1.168 0.990 -1.30 +0.09", "O7 -1.146 1.564 1.227 -1.31 +0.13", "O8 -1.196 -1.128 -1.717 -1.32 -0.08", "Zr9 2.501 0.404 2.223 +2.66 -0.05", "Zr10 -0.450 -2.224 2.628 +2.66 -0.02", "Zr11 -2.285 2.586 -0.427 +2.66 -0.01", "Zr12 0.409 -2.219 -2.666 +2.66 -0.08", "Zr13 -2.256 -2.655 -0.438 +2.66 -0.01", "Zr14 -2.703 0.401 2.212 +2.66 -0.01", "Zr15 -1.840 0.390 -3.076 +2.66 -0.05", "O16 -3.464 1.078 0.302 -1.30 +0.00"]}, "primitive_cell_Å": ["5.1534 0.0000 -0.0098", "0.0000 5.2249 0.0000", "-0.8617 0.0000 5.2606"], "supercell_matrix": [[-1, -2, -1], [1, -2, 1], [-2, 1, 1]], "nearest_image_Å": 12.5}, "run_times": ["r²SCAN relaxation in VASP, with core levels and a triplet's single point (144 atoms): 649 s on 16 vCPUs (AMD EPYC).", "r²SCAN relaxation of the perfect cell in VASP, with core levels and Bader charges (144 atoms): 405 s on 16 vCPUs (AMD EPYC).", "r²SCAN single point in VASP, and its Bader charges in critic2, 2 runs (144 atoms): 259 to 312 s each on 16 vCPUs (AMD EPYC).", "r²SCAN single points without a core hole and with each, in VASP, from a semilocal warm-up, 3 runs (144 atoms): 577 to 1,252 s each on 16 vCPUs (AMD EPYC).", "HSE06 single point without a core hole, in VASP, from a semilocal warm-up, 2 runs (144 atoms): 1,193 to 1,351 s each on 16 vCPUs (AMD EPYC).", "HSE06 single point with a core hole, in VASP, from a semilocal warm-up, 5 runs (144 atoms): 1,145 to 1,583 s each on 16 vCPUs (AMD EPYC, Intel Xeon).", "PBEsol single points without a core hole and with each, in VASP, from a semilocal warm-up, 3 runs (144 atoms): 239 to 533 s each on 16 vCPUs (AMD EPYC).", "PBEsol single point without a core hole, in VASP, from a semilocal warm-up (144 atoms): 140 s on 16 vCPUs (AMD EPYC)."]}